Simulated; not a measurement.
{"formula": "Ba2MnPd3As4", "space_group": "P-4m2", "property": "band gap", "method": {"name": "HSE06, without phonons or spin–orbit coupling", "program": "dft", "known_error": "In our tests HSE06 closed several narrow gaps, of up to 0.3 eV, and an optical one of 0.75 eV. A zero can also be false where the real crystal has a lower symmetry."}, "notes": ["The run keeps the crystal's symmetry, so it could miss a gap that needs orbitals or charges to order.", "The remaining notes are on the crystal's structure and ground state.", "r²SCAN can give a metal moments that are too large, or that the real one lacks, and can choose the wrong order."], "structure": {"cell": {"a": 4.519, "c": 10.475}, "sites": [["Ba", "2g", 0, 0.5, 0.2561], ["Mn", "1a", 0, 0, 0], ["Pd", "1b", 0.5, 0.5, 0], ["Pd", "2g", 0, 0.5, 0.6125], ["As", "1c", 0.5, 0.5, 0.5], ["As", "1d", 0, 0, 0.5], ["As", "2g", 0, 0.5, 0.8706]], "relaxed_in": "r²SCAN", "starting_structure": "a calculated one from the Alexandria database"}, "values": {"band_gap_eV": 0.0}, "ground_state": {"method": "r²SCAN", "program": "dft", "energy_above_hull_meV_per_atom": 33, "band_gap_eV": 0.0, "magnetic_order": "antiferromagnetic"}, "run_times": {"this_property": ["HSE06 single point with band energies (20 atoms, 36 k-points, bands at 6 k-points, spin-polarised): 1.7 min on 32 vCPUs (AMD EPYC).", "HSE06 single point (20 atoms, 36 k-points, spin-polarised): 1.7 min on 16 vCPUs (AMD EPYC).", "Together these used 81 vCPU-minutes."]}}